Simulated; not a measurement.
{"title": "Diffusion of Sn through TiSi₂, by Si vacancies", "series": ["Guests in TiSi₂, on the Si site", "Sn in silicides, on a non-metal's site"], "method": "Plane-wave PAW DFT in our DFT code, in a neutral periodic cell of the ideal crystal, of fixed size, at 0 K, with no zero-point energy or spin–orbit coupling. The learned potential PET-OMat-S 1.0 proposed starting structures, and gives none of the values. r²SCAN relaxed them with quicker settings: a 2×2×2 k-mesh, a smearing of 0.2 eV, coarser grids, larger cores for a host's late metals, and plane waves that fade out around 390 eV. r²SCAN's energies are single points at those structures, on a 6×6×5 mesh (interpolated from a coarser one) with that cutoff at 390 eV and a search for lower electronic and magnetic states, and are extrapolated from a smearing of 0.1 eV to none. PBEsol, RPBE and optB86b-vdW gave single points on the coarse mesh, with spin only where r²SCAN has moments and with those structures stretched to each one's own lattice, and take r²SCAN's correction for the mesh.", "search": "The potential found 27 forms and tried 78 paths between them. r²SCAN then made 17 relaxations, screened the saddles that could matter by single points, and made 16 climbing-image elastic bands, from bent starts. No saddle's vibrations were calculated. The search allows one vacancy, within 5.5 Å of the guest, and at most one host atom on a wrong site, so it leaves out clusters of vacancies. This is diffusion through the perfect lattice, while in a real film grain boundaries are often much faster.", "definitions": "The migration barrier is the highest saddle of the lowest path found on which the guest can travel without end, over the defect's lowest form. The pair has to travel as a whole, so the vacancy must also get round the guest, or leave it and come back. A binding energy is positive where the two attract. The activation energies are the highest saddle over the lone guest on its site, with and without the cost of making the vacancy, and hold at low temperature while few guests are paired. But where a vacancy costs less than the binding energy, most guests on these sites are paired in equilibrium, so the one with equilibrium vacancies counts from the pair, and equals the migration barrier. Clusters aren't allowed for. A guest that prefers another sort of site has to pay that difference too. A removed host atom goes to a reservoir at either of two limits. Each is where the host meets that pure element (hexagonal close-packed Ti; diamond-cubic Si) or, if that comes first, where the other element's vacancies cost nothing. Each method has its own limits, which are named as in r²SCAN. These are outer bounds, which ignore antisites, the host's other compounds and any that the guest would form. A relaxation volume is by how much the defect would swell the crystal at a fixed shape (which the bulk modulus also assumes), and directions are on the conventional cell's three axes.", "known_errors": "Against measurements, the main method's activation energies with equilibrium vacancies, taken at a pure element's chemical potential or midway between the two and not at these records' narrower limits, were 51% off on average (2.25 eV, and at worst 101% too high, for Mo in MoSi₂) for 10 cases in TiC, ZrC, NbC, NiAl, MoSi₂, TiSi₂, CoSi₂ and TiN, and 9 were too high. That misses our mark for the values. The other functionals erred alike. The cell's size and the search's limits explain a part. The rest, which wasn't tested, is probably that real samples are off stoichiometry, and diffuse by clusters of defects or along boundaries. So diffusion in a real film may be many decades faster. The barrier wasn't checked apart from the other terms. In tests, a final mesh 1.6 times as dense moved 9 barriers by 0.01 eV on average (0.4% of their size, and 0.03 eV at most), and 21 vacancies' formation energies by 0.03 eV on average (1.4% of their size, and 0.13 eV at most). Cells of twice the size moved 14 barriers by 0.09 eV on average (3.0% of their size, and 0.39 eV at most), and 12 vacancies' formation energies by 0.07 eV on average (2.3% of their size, and 0.29 eV at most). VASP in our DFT code's place moved 7 barriers by 0.01 eV on average (0.3% of their size, and 0.02 eV at most), and 4 vacancies' formation energies by 0.01 eV on average (0.3% of their size, and 0.02 eV at most). The search can miss a lower path or form. Of 53 routes that a test searched again, twice as hard and with other potentials, 4 ended with a saddle or a resting form over 0.1 eV lower, and 2 with one that much higher, by up to 23% of the barrier. Binding energies are less sure in proportion. The denser mesh moved 7 of them by 0.03 eV on average (9% of their size, and 0.06 eV at most), and the larger cells moved 10 by 0.04 eV (10%, and 0.14 eV at most).", "host": {"name": "TiSi₂", "structure": "the C54 phase", "space_group": "Fddd (70)", "r²SCAN lattice constants, Å": [4.779, 8.227, 8.523], "r²SCAN bulk modulus, GPa": 151, "supercell": "96 sites, at least 11.85 Å from their images", "formation energy, eV per atom": {"r²SCAN": -0.53, "PBEsol": -0.67, "RPBE": -0.52, "optB86b-vdW": -0.55}, "r²SCAN mean Bader charges, e": {"Ti": 1.25, "Si": -0.62}, "r²SCAN chemical potentials, in eV from the pure elements'": {"Ti-rich": {"Ti": 0.0, "Si": -0.79}, "Si-rich": {"Ti": -1.59, "Si": 0.0}}}, "values": {"migration barrier, eV": {"r²SCAN": 0.83, "PBEsol": 0.96, "RPBE": 0.86, "optB86b-vdW": 0.81}, "vacancy's formation energy, eV": {"against pure Si": {"r²SCAN": 2.46, "PBEsol": 2.91, "RPBE": 2.34, "optB86b-vdW": 2.54}, "Ti-rich": {"r²SCAN": 1.67, "PBEsol": 1.91, "RPBE": 1.56, "optB86b-vdW": 1.72}, "Si-rich": {"r²SCAN": 2.46, "PBEsol": 2.91, "RPBE": 2.34, "optB86b-vdW": 2.54}}, "activation energy with equilibrium vacancies, eV": {"Ti-rich": {"r²SCAN": 2.11, "PBEsol": 2.46, "RPBE": 2.03, "optB86b-vdW": 2.13}, "Si-rich": {"r²SCAN": 2.91, "PBEsol": 3.47, "RPBE": 2.8, "optB86b-vdW": 2.96}}, "binding energy of the lowest pair, eV": {"r²SCAN": 0.39, "PBEsol": 0.4, "RPBE": 0.39, "optB86b-vdW": 0.39}, "activation energy at a fixed concentration of vacancies, eV": {"r²SCAN": 0.44, "PBEsol": 0.56, "RPBE": 0.47, "optB86b-vdW": 0.41}, "r²SCAN binding energy of a pair 5.44 Å apart, partly with the quicker settings, eV": -0.01, "the path's highest hop that moves the guest": {"in which": "the guest moves 2.39 Å", "its top over the lowest pair, eV": {"r²SCAN": 0.75, "PBEsol": 0.8, "RPBE": 0.74, "optB86b-vdW": 0.69}}, "directions": "That barrier is for travel within the (0 0 1) plane or any equivalent. A vacancy that goes further than 5.5 Å from the guest wasn't tried, and might open more directions at that barrier.", "migration barrier in all three dimensions (an upper bound), eV": {"r²SCAN": 0.98, "PBEsol": 1.0, "RPBE": 0.91, "optB86b-vdW": 0.88}, "agreement": "r²SCAN, PBEsol, RPBE and optB86b-vdW put the migration barrier from 0.81 to 0.96 eV, a spread of 18% of r²SCAN's value."}, "rates": {"about": "Each is log₁₀ of a rate in s⁻¹, as ν exp(−E/kT) with that functional's energy. ν is 3.3 THz, the frequency in a sine-shaped well of the limiting hop's r²SCAN height, length and mass. That leaves out the entropy and the number of equivalent hops, which can add two or more decades, and an error of 0.1 eV is 0.75 decades at 400 °C.", "one pair's passages over the highest saddle": {"100 °C": {"r²SCAN": 1.3, "PBEsol": -0.5, "RPBE": 0.9, "optB86b-vdW": 1.6}, "400 °C": {"r²SCAN": 6.3, "PBEsol": 5.3, "RPBE": 6.1, "optB86b-vdW": 6.5}, "800 °C": {"r²SCAN": 8.6, "PBEsol": 8.0, "RPBE": 8.5, "optB86b-vdW": 8.7}}}, "the lowest form, in r²SCAN": {"form": "The guest is on a site of Si, 0.23 Å from its centre. Empty site: Si (2.3 Å from the guest).", "guest's nearest atoms' distances, Å": {"Ti": [2.63, 2.73, 2.74, 2.88, 2.89], "Si": [2.74, 2.76, 2.78, 2.95, 3.03, 3.03, 3.27, 3.36]}, "guest's Bader charge, e": -0.28, "guest's Bader volume, Å³": 20.8, "guest's moment, μB": 0.0, "relaxation volume, Å³": 9.1, "atoms around the guest (x y z from it, Å)": "Ti -1.42 -0.84 -2.04; Ti 1.11 -0.78 2.37; Ti 2.37 1.35 0.24; Si -0.09 2.73 0.20; Si 2.32 -1.50 0.19; Si -1.34 0.58 2.36; Ti -2.54 1.32 0.20; Ti -0.12 -2.88 0.18; Si -2.53 -1.51 0.17; Si 1.07 -2.06 -1.95; Si -1.27 1.97 -1.93; Si 1.08 2.01 2.34; Si -1.29 -2.09 2.30"}, "the highest saddle, in r²SCAN": {"on a hop in which": "an atom of Si moves 2.68 Å", "that atom's nearest atoms' distances, Å": {"Si": [2.31, 2.37], "Ti": [2.48, 2.49, 2.52, 2.75]}, "guest's nearest atoms' distances, Å": {"Ti": [2.64, 2.64, 2.75, 2.78, 2.85], "Si": [2.65, 2.66, 2.8, 2.84, 2.86, 3.16, 3.19, 3.2, 3.21]}, "guest's Bader charge, e": -0.28, "guest's Bader volume, Å³": 18.5, "guest's moment, μB": 0.0, "relaxation volume, Å³": 13.6, "atoms around the guest (x y z from it, Å)": "Ti 1.21 -0.73 2.23; Ti -1.26 -0.75 -2.20; Si 1.27 0.67 -2.22; Si -1.28 0.65 2.24; Ti -2.42 1.31 0.03; Ti 2.40 1.40 0.00; Si 2.40 -1.46 0.03; Si -0.11 2.84 -0.02; Ti -0.01 -2.85 0.01; Si -2.44 -1.49 -0.01; Si 1.18 -2.04 -2.12; Si 1.15 2.08 2.13; Si -1.20 -2.06 2.13; Si -1.23 2.07 -2.11"}, "path": {"about": "Energies here are r²SCAN's with the quicker settings, over form A, which is the lowest with the final ones. These hops can be repeated without end, and each round advances the guest by 2.39 Å along [1 0 0] on average.", "forms": {"A": {"energy, eV": 0.0, "form": "The guest is on a site of Si, 0.23 Å from its centre. Empty site: Si (2.3 Å from the guest)."}, "B": {"energy, eV": 0.07, "form": "The guest is on a site of Si, 0.35 Å from its centre. Empty site: Si (2.3 Å from the guest)."}, "C": {"energy, eV": 0.14, "form": "The guest lies off the sites, 1.32 Å from the nearest. Empty sites: Si (1.3 Å from the guest), Si (1.4 Å from the guest)."}, "D": {"energy, eV": 0.38, "form": "The guest is on a site of Si, 0.01 Å from its centre. Empty site: Si (4.7 Å from the guest)."}, "E": {"energy, eV": 0.4, "form": "The guest is on a site of Si, 0.01 Å from its centre. Empty site: Si (5.5 Å from the guest)."}, "F": {"energy, eV": 0.4, "form": "The guest is on a site of Si, 0.01 Å from its centre. Empty site: Si (4.8 Å from the guest)."}, "G": {"energy, eV": 0.22, "form": "The guest is on a site of Si, 0.2 Å from its centre. Empty site: Si (2.6 Å from the guest)."}}, "hops": [{"from": "B", "to": "C", "in which": "the guest moves 0.96 Å", "top, eV": 0.14}, {"from": "C", "to": "D", "in which": "an atom of Si moves 2.58 Å and the guest moves 1.31 Å", "top, eV": 0.54}, {"from": "D", "to": "E", "in which": "an atom of Si moves 2.68 Å", "top, eV": 0.83}, {"from": "E", "to": "F", "in which": "an atom of Si moves 2.58 Å", "top, eV": 0.69}, {"from": "F", "to": "G", "in which": "an atom of Si moves 2.59 Å", "top, eV": 0.6}, {"from": "G", "to": "G", "in which": "the guest moves 2.39 Å", "top, eV": 0.75}, {"from": "G", "to": "F", "in which": "an atom of Si moves 2.59 Å", "top, eV": 0.6}, {"from": "F", "to": "E", "in which": "an atom of Si moves 2.58 Å", "top, eV": 0.69}, {"from": "E", "to": "D", "in which": "an atom of Si moves 2.68 Å", "top, eV": 0.83}, {"from": "D", "to": "C", "in which": "an atom of Si moves 2.58 Å and the guest moves 1.31 Å", "top, eV": 0.54}, {"from": "C", "to": "B", "in which": "the guest moves 0.96 Å", "top, eV": 0.14}]}, "run_times": ["r²SCAN relaxation of the perfect supercell, in our DFT code (96 atoms): 31 s on 16 vCPUs (AMD EPYC).", "r²SCAN single points at the full cutoff, on the fine mesh with a search for lower electronic states, and on the coarse mesh, in our DFT code, 11 runs (95 to 96 atoms): 270 to 619 s each on 16 vCPUs (AMD EPYC, Intel Xeon).", "single points in PBEsol, RPBE, optB86b-vdW, in our DFT code, 4 runs (95 to 96 atoms): 45 to 541 s each on 8 vCPUs (AMD EPYC, Intel Xeon).", "relaxations of a reference crystal or molecule in each functional, in our DFT code, 8 runs (2 to 8 atoms): 5 to 85 s each on 8 vCPUs (AMD EPYC).", "a search for forms and paths with the learned potential PET-OMat-S 1.0, which only proposes structures (95 atoms): 259 s on 8 vCPUs (AMD EPYC).", "a stretch of the search for the lowest path, which is many r²SCAN relaxations and elastic bands, in our DFT code, 2 runs (95 atoms): 256 to 2,804 s each on 16 vCPUs (AMD EPYC).", "a search for single sites' forms with the learned potential PET-OMat-S 1.0, which only proposes structures, 2 runs (95 to 96 atoms): 56 to 204 s each on 4 vCPUs (AMD EPYC).", "r²SCAN relaxations of one site, in our DFT code, 2 runs (95 to 96 atoms): 56 to 213 s each on 8 vCPUs (AMD EPYC)."]}